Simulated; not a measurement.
{"formula": "Rb2RuO2F4", "space_group": "C2/m", "property": "spin–orbit splittings at the band edges", "method": {"name": "r²SCAN with spin–orbit coupling", "program": "dft", "known_error": "In our tests on 11 semiconductors with no atom heavier than tellurium, r²SCAN's split-off energies were typically 5% under the measured ones (in Carrier and Wei, arXiv:cond-mat/0403409), while its gaps are usually too narrow, and its spin splittings have had only one test against measurement (Sakano et al., arXiv:1205.3005)."}, "notes": ["The bands, and so the gap, were made self-consistent with spin–orbit coupling, with no atom moved.", "The crystal has an inversion, which with time reversal keeps every level twofold, so no band's spins are split.", "Coordinates of k are in the reciprocal axes of the conventional cell.", "The remaining notes are on the crystal's structure and ground state.", "The gap in r²SCAN is typically 20 to 30% too narrow, by our tests."], "values": {"r²SCAN_gap_without_the_coupling_eV": 1.44, "r²SCAN_gap_with_the_coupling_eV": 1.44, "valence_top_at": "near k = (0.08, 0.47, −0.29)", "conduction_bottom_at": "zone-boundary point k = (0.5, 0.5, −0.5)", "valence_spin_splitting_meV": 0, "valence_spin_splitting_coefficient_α_eV_Å": 0, "conduction_spin_splitting_meV": 0, "conduction_spin_splitting_coefficient_α_eV_Å": 0}, "structure": {"cell": {"a": 10.044, "b": 6.096, "c": 4.77, "beta": 90.79}, "sites": [["Rb", "4i", 0.3395, 0, 0.7041], ["Ru", "2a", 0, 0, 0], ["O", "4i", 0.131, 0, 0.2338], ["F", "8j", 0.0886, 0.2366, 0.7887]], "relaxed_in": "r²SCAN", "starting_structure": "a calculated one from the Alexandria database"}, "ground_state": {"method": "r²SCAN", "program": "dft", "energy_above_hull_meV_per_atom": 0, "magnetic_order": "none"}, "notes_on_the_results": {"notes": ["Without the coupling, neither edge is a threefold level that lies clear of the other bands, so no split-off energy is given."]}, "run_times": {"this_property": ["r²SCAN+SOC single point with band energies (9 atoms, 72 k-points, with a search for the band edges over many further k-points): 9 s on 16 vCPUs (Intel Xeon)."]}}